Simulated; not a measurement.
{"formula": "CsTa3O6(SeO3)2", "space_group": "P-3m1", "property": "point defect", "of": {"defect": "interstitial H"}, "method": {"name": "DD-RSH-CAM supercell at one k-point, with the atoms held where r²SCAN left them after a search in PBEsol, and corrected for its size", "program": "VASP 6.6.1, with our DFT code for the band gap and the permittivities, and pydefect 0.10.1 for the correction", "known_error": "Hydrogen's levels were 0.13 eV from measured ones on average in eight semiconductors, though in wide gaps it came out deep where a shallow state is also seen."}, "notes": ["Charges from +1 to −1 were calculated, in a supercell of 54 atoms whose images lie 9.6 Å apart. There, at one mean-value k-point, away from Γ, VASP relaxed twelve defect structures with PBEsol, and then, with r²SCAN, the best at each charge that the defect held. A relaxation stops, often at its first step in the second functional, once it is predicted to gain under 4 meV more in the first or 8 meV in the second, and that gain is counted. One that runs out of steps may have up to 50 meV left. The size correction (after Kumagai and Oba) uses a static permittivity of 8 to 61 by axis.", "Only its likeliest places were calculated, so a lower one may have been missed. Only the nearest neighbours are listed, so longer bonds may be left out.", "The remaining notes are on the crystal's structure and ground state.", "In a wide-gap oxide of Ti, V, Nb, Ta, Mo or W, the gap in r²SCAN is typically 0 to 15% below the measured edge of absorption, by our tests."], "caution": "Some of these results are doubtful; see the notes after them.", "structure": {"cell": {"a": 5.549, "c": 10.662}, "sites": [["Cs", "1a", 0, 0, 0], ["Ta", "1b", 0, 0, 0.5], ["Ta", "2d", "1/3", "2/3", 0.3016], ["Se", "2d", "1/3", "2/3", 0.7501], ["O", "6i", 0.1658, 0.8342, 0.3918], ["O", "6i", 0.4925, 0.5075, 0.8233]], "relaxed_in": "r²SCAN", "starting_structure": "a measured one from the Crystallography Open Database"}, "values": {"host_band_gap_eV": 5.78, "stable_charges": [1, -1], "transition_levels": [{"charges": "+1/-1", "above_valence_band_eV": 5.03, "below_conduction_band_eV": 0.75}]}, "ground_state": {"method": "r²SCAN", "program": "our DFT code", "energy_above_hull_meV_per_atom": 0, "magnetic_order": "none"}, "notes_on_the_results": {"notes": ["VASP then ran DD-RSH-CAM on four of the defect's structures and on the perfect cell, with the atoms held. Those are the states that were stable in r²SCAN or might become so, and the hybrid hasn't tested any other charge. The valence-band top is the perfect cell's highest level, moved by r²SCAN's step from its k-point to the true top, and the gap of 5.8 eV is DD-RSH-CAM's by our DFT code. These values leave out spin–orbit coupling, which narrows the ground state's gap by 0.08 eV. DD-RSH-CAM's share of exact exchange falls from 100% at short range to 26% at long range, which is the inverse of the crystal's electronic permittivity, and is half way between at 0.4 Å. Where a band edge is made of d levels whose shell isn't full, DD-RSH-CAM's gap can be far too wide: by 1 to 3 eV in the monoxides from MnO to NiO (Liu et al., 2020, J. Phys.: Condens. Matter 32, 015502). In our tests it is 0.7 eV too wide in TiO₂, whose shell is empty, and in LiCoO₂, whose cobalt has no moment, it is 6.5 eV where HSE06 gives 4.2.", "As the Fermi level rises through the gap, the defect's charge goes from +1 to −1. (+1/−1) lies 5.03 eV above the valence-band top and 0.75 eV below the conduction-band bottom. It takes more than one electron at once (negative U), and there the charge 0 lies 0.37 eV higher.", "Counting from the valence-band top, the study from r²SCAN's energies, in HSE06's gap of 4.1 eV, has (+1/−1) at 3.99 eV. That puts (+1/−1) 0.15 eV below HSE06's conduction-band bottom.", "At a charge of +1, it has 1 O at 0.99 Å. At a charge of −1, it has 1 Ta at 1.74 Å and 3 O at 2.04 Å.", "At a charge of 0, DD-RSH-CAM leaves a force of 1.0 eV/Å, net of any in the perfect cell, on an atom of a localised state that misses being stable by 0.37 eV, so that state might gain up to some tenths of an eV by relaxing."]}, "run_times": {"this_property": ["Our DFT code, r²SCAN DFPT permittivity and Born charges with their ground state (18 atoms, 48 k-points, further k-points of its own for the field's response): 12 s on 16 vCPUs (AMD EPYC).", "Our DFT code, RPA@r²SCAN dielectric matrix at one q-point with its ground state (18 atoms, 4 k-points, 1,186 empty bands, 150 eV screening cutoff): 25 s on 16 vCPUs (Intel Xeon).", "Our DFT code, DD-RSH-CAM single point (18 atoms, 36 k-points): 34 s on 16 vCPUs (AMD EPYC).", "Our DFT code, DD-RSH-CAM's screened stand-in single point with band energies (18 atoms, 36 k-points, bands at 1 k-point): 2.0 min on 16 vCPUs (Intel Xeon).", "Our DFT code, r²SCAN single point (18 atoms, 48 k-points): 10 s on 4 vCPUs (Intel Xeon).", "Our DFT code, HSE06 single point with band energies (18 atoms, 36 k-points, bands at 1 k-point): 47 s on 16 vCPUs (AMD EPYC).", "Our DFT code, r²SCAN single point with band energies (18 atoms, 81 k-points, bands at 4 k-points): 12 s on 4 vCPUs (Intel Xeon).", "Our DFT code, r²SCAN DFPT Γ-point phonons, permittivity and Born charges with their ground state (18 atoms, 48 k-points, further k-points of its own for the field's response): 40 s on 16 vCPUs (AMD EPYC).", "pydefect, finite-size charge corrections, 19 runs: 1 to 3 s each on 4 vCPUs, summing to 46 s.", "Its runs, timed or not, include those on the perfect crystal, and the semilocal search for the defect's structures."]}}